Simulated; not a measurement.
{"formula": "PdPb2", "space_group": "I4/mcm", "property": "relaxed structure and ground state", "method": {"name": "PBE", "program": "dft", "in_general": "The crystal is relaxed with density functional theory in a plane-wave PAW code, using PBE, a GGA functional, with spin. DFT starts from a learned potential's guess (PET-MAD or PET-OMat) where that lies near the starting structure, and from the starting structure too where the guess goes far. A few collinear magnetic orders are tried wherever a moment survives, and the relaxation keeps the starting symmetry unless such an order lowers it. All this is at 0 K, for perfectly ordered crystals, without zero-point energy, spin–orbit coupling, a Hubbard U or long-range dispersion forces."}, "values": {"volume_Å3_per_atom": 24.37, "density_g_per_cm3": 11.83, "formation_energy_eV_per_atom": -0.196, "band_gap_eV": 0.0, "magnetic_order": "none"}, "structure": {"cell": {"a": 7.028, "c": 5.92}, "sites": [["Pd", "4a", 0, 0, 0.25], ["Pb", "8h", 0.163, 0.663, 0]], "relaxed_in": "PBE", "starting_structure": "a measured one from the Crystallography Open Database", "before_relaxation": {"space_group": "I4/mcm", "cell": {"a": 6.865, "c": 5.844}, "sites": [["Pd", "4a", 0, 0, 0.25], ["Pb", "8h", 0.1636, 0.6636, 0]]}}, "measured": ["Measured at an unlisted temperature: a = 6.865 Å and c = 5.844 Å (Havinga et al., Journal of the Less-Common Metals 27, 169, 1972; COD 1524520). The relaxed volume is 6.2% larger. In the measured cell, the relaxed fractional coordinates put every atom within 0.01 Å of its measured place."], "notes_on_the_results": {"notes": ["Relaxed PdPb₂: space group I4/mcm, 6 atoms in the primitive cell, 24.37 Å³ per atom, 11.83 g/cm³", "Neighbours: Pd has 2 Pd at 2.96 Å and 8 Pb at 3.02 Å. Pb has 4 Pd at 3.02 Å and 11 Pb at 3.24 to 3.74 Å.", "Formation energy: −0.196 eV per atom, from fcc Pd (space group Fm-3m) and fcc Pb (space group Fm-3m).", "Magnetism: no moments. No lower state came from starting with parallel or opposed spins.", "Band gap (PBE): none, so it is a metal. The density of states at the Fermi level, averaged over about 0.1 eV, is 0.54 per eV per atom."]}, "run_times": {"this_calculation": ["PBE single point, 10 runs: from 3 s to 13 s (both of those: 6 atoms, 6×6×6 k-mesh, spin-polarised, light settings) on 4 vCPUs, summing to 62 s.", "PBE single point (12 atoms, 108 k-points, spin-polarised, light settings): 7 s on 16 vCPUs (AMD EPYC).", "PBE relaxation, 2 runs (6 atoms, 5 steps): 19 s (256 k-points) and 38 s (9×9×9 k-mesh) on 4 vCPUs (Intel Xeon).", "PBE single point with band energies (6 atoms, 7×7×7 k-mesh, bands at 149 k-points): 25 s on 4 vCPUs (Intel Xeon).", "Together these used 11 vCPU-minutes."]}}